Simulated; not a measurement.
{"formula": "RbKEu2Bi2", "space_group": "P4mm", "property": "Bader charges", "method": {"name": "r²SCAN+rVV10, with Bader's analysis of the density", "program": "our DFT code", "known_error": "In our tests on over 100 crystals, our DFT code's and VASP's mean charges of an element differed by 0.01 e in the median, and by about 0.3 e at most, in perchlorates, where our DFT code's match a calculation with all the electrons."}, "notes": ["A Bader charge is not an oxidation state: in a salt it's usually smaller, and in an alloy it also counts how the atoms share the space.", "Our own script averages the atoms' charges, and gives any maximum of the density on a bond between two like atoms of a non-metal or metalloid to those atoms.", "The values leave out spin–orbit coupling.", "The remaining notes are on the crystal's structure and ground state.", "r²SCAN can make the volume of a compound of divalent Eu 5% too small.", "r²SCAN puts europium's filled 4f states too high, so the real gap may be much wider than r²SCAN's.", "With spin–orbit coupling a gap in r²SCAN+rVV10 is usually too narrow, so it needn't be nearer the real one than the gap without.", "r²SCAN+rVV10 can choose the wrong magnetic order, or give one to a crystal that really has none."], "caution": "The crystal's structure or ground state is in some doubt; see the notes after the results.", "structure": {"cell": {"a": 5.51, "c": 8.652}, "sites": [["Rb", "1a", 0, 0, 0], ["K", "1b", 0.5, 0.5, 0.2622], ["Eu", "2c", 0.5, 0, 0.632], ["Bi", "1a", 0, 0, 0.4209], ["Bi", "1b", 0.5, 0.5, 0.8456]], "relaxed_in": "r²SCAN+rVV10", "starting_structure": "a calculated one from the Open Quantum Materials Database"}, "values": {"mean_charges_e": {"Rb": 0.72, "K": 0.76, "Eu": 1.17, "Bi": -1.91}, "mean_basin_volumes_Å3": {"Rb": 35.3, "K": 28.6, "Eu": 26.9, "Bi": 71.9}}, "ground_state": {"method": "r²SCAN+rVV10", "program": "our DFT code", "energy_above_hull_meV_per_atom": 42, "magnetic_order": "ferromagnetic", "kind_of_order_is_decided_in_this_method": false}, "notes_on_the_results": {"notes": ["The remaining notes are on the crystal's structure and ground state.", "The magnetic order is undecided, since the lowest states are too close to rank with confidence.", "The gap depends on the order: in r²SCAN+rVV10 and on the same k-points, another state, with opposed spins and no net moment, has a gap that is 0.10 eV wider."]}, "run_times": {"this_property": ["Our DFT code, r²SCAN+rVV10 single point with Bader charges (6 atoms, 256 k-points, spin-polarised): 1.8 min on 4 vCPUs (Intel Xeon)."]}}